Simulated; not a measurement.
{"formula": "GeSiSe3", "space_group": "C2/m", "property": "point defect", "of": {"defect": "Eu on Ge's site"}, "method": {"name": "r²SCAN+rVV10 supercell at one k-point, searched from several starting structures in PBEsol, corrected for its size, and set against HSE06's band edges", "program": "VASP 6.6.1, with our DFT code for the band edges and the permittivity, and pydefect 0.10.1 for the correction", "known_error": "Levels of a 4f shell weren't checked against measurement, but in r²SCAN Eu's lay 1.1 and 2.9 eV nearer the valence band, in two crystals, than an empirical model of spectra puts them; formation energies were 0.5 eV off for Schottky and Frenkel pairs, nearly all in halides, and a like calculation of neutral oxygen vacancies was 0.8 eV off."}, "notes": ["Charges from +1 to −3 were calculated, in a supercell of 50 atoms whose images lie 10.9 Å apart. There, at one mean-value k-point, away from Γ, VASP relaxed 18 defect structures with PBEsol, and then, with r²SCAN+rVV10, the best at each charge that the defect held. A relaxation stops, often at its first step in the second functional, once it is predicted to gain under 4 meV more in the first or 8 meV in the second, and that gain is counted. One that runs out of steps may have up to 50 meV left. The size correction (after Kumagai and Oba) uses a static permittivity of 7.3 to 11.8 by axis.", "Each charge's spin was set by Hund's rule. Only the nearest neighbours are listed, so longer bonds may be left out."], "caution": "Some of these results are doubtful; see the notes after them.", "structure": {"cell": {"a": 11.943, "b": 3.627, "c": 11.646, "beta": 91.08}, "sites": [["Ge", "4i", 0.101, 0, 0.1245], ["Si", "4i", 0.3911, 0, 0.296], ["Se", "4i", 0.1478, 0, 0.5868], ["Se", "4i", 0.312, 0, 0.1205], ["Se", "4i", 0.4155, 0, 0.7193]], "relaxed_in": "r²SCAN+rVV10", "starting_structure": "a calculated one from the Alexandria database"}, "values": {"stable_charges": null, "transition_levels": null, "formation_energy_with_fermi_level_at_valence_band_top_eV": null, "formation_energy_with_fermi_level_in_mid_gap_eV": null}, "ground_state": {"method": "r²SCAN+rVV10", "program": "our DFT code", "energy_above_hull_meV_per_atom": 63, "magnetic_order": "none"}, "notes_on_the_results": {"notes": ["The band edges are HSE06's, by our DFT code, 1.5 eV apart. Aligned by the mean electrostatic potential, HSE06's valence-band top lies 0.28 eV below r²SCAN+rVV10's, and its conduction-band bottom 0.21 eV above r²SCAN+rVV10's, whose gap is 1.05 eV with the supercell's settings. Unless it is said below, a deep level stays put while those edges move, so its depth changes by that edge's shift.", "The defect's levels aren't settled, since at a charge of −3 the whole cell rearranged. Started from the same rearrangement, the perfect supercell gains nothing that matters in PBEsol, so the rearrangement is the defect's own, and reaches too far for this cell.", "The study goes on without counting those runs of the defect, so none of the numbers below is settled. That leaves no calculated state at a charge of −3, though one there may be stable. It may lie far lower, so any formation energy below may be far too high, and any charge beyond those that were calculated is a guess. As the Fermi level rises through the gap, the defect's charge goes from +1 to 0, then −2. (+1/0) lies 0.14 eV above the valence-band top and 1.41 eV below the conduction-band bottom. (0/−2) lies 1.12 eV above the valence-band top and 0.42 eV below the conduction-band bottom. It takes more than one electron at once (negative U), and there the charge −1 lies 0.16 eV higher. A missing state could only deepen the donor level.", "At a charge of +1, with six unpaired electrons and 92% of the atoms' spin on one Eu, it has 7 Se at 3.00 to 3.56 Å and 1 Ge at 3.16 Å, where Ge had 3 Se at 2.52 to 2.58 Å, and lies 0.7 Å off the site. At a charge of 0, with seven unpaired electrons and 99% of the atoms' spin on one Eu, it has 7 Se at 3.04 to 3.48 Å and 3 Ge at 3.15 to 3.70 Å, where Ge had 3 Se at 2.52 to 2.58 Å and 2 Ge at 3.63 Å, and lies 0.8 Å off the site. At a charge of −2, with seven unpaired electrons and 98% of the atoms' spin on one Eu, it has 7 Se at 3.04 to 3.41 Å and 2 Ge at 3.17 to 3.47 Å, where Ge had 3 Se at 2.52 to 2.58 Å and 1 Ge at 3.63 Å, and lies 0.8 Å off the site, and one Ge atom has moved 1.7 Å off its site.", "Formation energy, not settled: 0.39 eV with the Fermi level in mid-gap (0.25 eV at the valence-band top and −0.46 eV at the conduction-band bottom), under the conditions of growth that favour the defect most, with chemical potentials, counted from the elements at 0 K, of −4.52 eV for Eu and 0.00 eV for Ge, in equilibrium with solid GeSe from Alexandria, solid SiSe₂ (structure by analogy) and solid Eu₃Si₂Se₇ from our own calculations. Where the energy is below zero, the defect would form until it had moved the Fermi level. These energies put the crystal 63 meV per atom above its competing phases of other formulas, so it is taken as level with them, which narrows the chemical potentials' range or fixes them.", "At a charge of −2 the defect can capture a hole from the valence-band top, which frees 0.96 eV. Its luminescence isn't settled, since its levels aren't, so these numbers are only for information. The atoms then move, by 10.2 amu^½ Å in mass-weighted distance, and give 0.24 eV to phonons, so the emission peaks at 0.72 eV. Of that relaxation, 0.02 eV is the correction for the cell's size, mostly for the ions' polarisation beyond it. The motion and its forces are only those within the cell. By the forces that set off that motion, the phonons' mean energy is 17 meV, and so the Huang–Rhys factor is 14. That makes the band 0.15 eV wide at half its height in the cold, and 0.27 eV at 300 K. The two states' parabolas cross 0.54 eV up, which is the classical barrier to capture without light. Any error in HSE06's gap passes into these energies. This capture is at the level (−1/−2), 0.96 eV above the valence-band top and 0.58 eV below the conduction-band bottom. That isn't among the levels above, since the state at a charge of −1 misses being stable by 0.16 eV where it comes nearest. In that state, with eight unpaired electrons and 92% of the atoms' spin on one Eu, it has 7 Se at 3.07 to 3.39 Å, 3 Ge at 3.12 to 3.64 Å and 1 Si at 3.72 Å, where Ge had 3 Se at 2.52 to 2.58 Å, 2 Ge at 3.63 Å and 1 Si at 3.71 Å, and lies 0.8 Å off the site, and one Ge atom has moved 1.3 Å off its site.", "At a charge of −3 at least one starting structure didn't settle, or rearranged the whole cell, and is left out. Where Eu has a partly filled d or f shell, its levels are less sure, since r²SCAN misplaces such a shell. Spin–orbit coupling is left out, though it is strong in the f shell of Eu.", "These further numbers aren't settled. A state at a charge of −3 isn't counted, since the whole cell rearranged. If it is counted, then by r²SCAN+rVV10's own states, at +1, 0, −1, −2 and −3, the uncounted state at a charge of −3 misses being stable by 0.53 eV.", "The remaining notes are on the crystal's structure and ground state.", "At its size, the gap in r²SCAN+rVV10 is typically 20 to 40% too narrow, by our tests, and can be under half the real one."]}, "run_times": {"this_property": ["Our DFT code, r²SCAN single point, 2 runs (10 atoms): 9 s (48 k-points) and 18 s (160 k-points) on 4 vCPUs (Intel Xeon 6975P-C).", "Our DFT code, r²SCAN single point with band energies, 3 runs (10 atoms, 48 k-points): from 9 s (bands at 10 k-points) to 17 s (bands at 31 k-points) on 4 vCPUs (Intel Xeon), summing to 42 s.", "Our DFT code, HSE06 single point with band energies (10 atoms, 96 k-points, bands at 2 k-points): 35 min on 16 vCPUs (AMD EPYC).", "Our DFT code, r²SCAN single point with band energies (10 atoms, 96 k-points, bands at 4 k-points): 15 s on 4 vCPUs (AMD EPYC).", "Our DFT code, r²SCAN DFPT Γ-point phonons, permittivity and Born charges with their ground state (10 atoms, 96 k-points, 324-point k-mesh for the density and further k-points of its own for the field's response): 1.9 min on 16 vCPUs (AMD EPYC).", "pydefect, finite-size charge corrections, 21 runs: 2 to 4 s each on 4 vCPUs, summing to 52 s.", "Its runs, timed or not, include those on the perfect crystal, and any on an element, but not those behind its hull of competing phases."]}}